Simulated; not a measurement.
{"formula": "Sr2NpZrS6", "space_group": "P2_1/c", "property": "orbital make-up of the electronic states", "method": {"name": "r²SCAN+rVV10, with Löwdin's projections of the states", "program": "our DFT code", "known_error": "In our tests on 61 crystals, our DFT code and VASP agreed within 0.05 eV on a centre and 1 point on a share nine times in ten, but another choice of orbitals often changes a share by 10 to 60% of itself, and typically moves a centre by 0.1 eV, or by 0.3 for an early metal's d and 0.7 for a metal's p."}, "notes": ["Our DFT code projects the states on free atoms' orbitals, made orthogonal by Löwdin's method, and our own script averages over energy, so counts and shares are approximate.", "A shell's centre is the mean energy of the middle 80% of its filled states, over all its element's atoms, and its marks are the means around their 10% and 90% points. Its count includes its share of the bonds, so a formally empty shell has one too.", "In reality the 5f states of Np are much changed by spin–orbit coupling and by correlation, which are left out, so their figures are only a rough guide.", "The shares of the highest filled and the lowest empty state are means over any states that are degenerate with them. Those within 0.3 eV can differ, since a flatter band nearby can outweigh that state.", "The rest of the states lies in shells that aren't named, such as most elements' outer s, or in no orbital, as between the atoms. Most metals' empty p shells aren't projected on, so their neighbours' counts and shares take in part of that weight.", "The empty d shell of Sr is projected on for the shares, and not for the counts.", "The d shells of Sr and Np are wide enough to take in part of the neighbours' states, so their weight in the filled states can be too high.", "The remaining notes are on the crystal's structure and ground state.", "A partly filled 5f shell has several states in r²SCAN, and a calculation can end in one that is up to 0.1 eV per atom above the lowest, with another gap and another ranking of the magnetic orders.", "The ground state's moments on neptunium are the spins alone, without the orbital moments that spin–orbit coupling brings. The real moments on neptunium, and their order, may be quite different, or they may vanish.", "r²SCAN puts the filled 5f levels of neptunium too high and the empty ones too low, so the real gap may be much wider than r²SCAN's.", "With spin–orbit coupling a gap in r²SCAN+rVV10 is usually too narrow, so it needn't be nearer the real one than the gap without.", "r²SCAN+rVV10 can choose the wrong magnetic order, or give one to a crystal that really has none."], "caution": "The crystal's structure or ground state is in some doubt; see the notes after the results.", "structure": {"cell": {"a": 6.824, "b": 7.29, "c": 12.013, "beta": 124.12}, "sites": [["Sr", "4e", 0.278, 0.0811, 0.7512], ["Np", "2a", 0, 0, 0], ["Zr", "2d", 0.5, 0, 0.5], ["S", "4e", 0.1477, 0.029, 0.2562], ["S", "4e", 0.2498, 0.6894, 0.0551], ["S", "4e", 0.3726, 0.2005, 0.0565]], "relaxed_in": "r²SCAN+rVV10", "starting_structure": "a calculated one from the Alexandria database"}, "values": {"filled_shells": {"Np 6d": {"electrons_per_atom": 2.4, "centre_eV": null, "lower_mark_eV": null, "upper_mark_eV": -1.5}, "Np 5f": {"electrons_per_atom": 3.9, "centre_eV": -0.7, "lower_mark_eV": -2.1, "upper_mark_eV": -0.1}, "Zr 4d": {"electrons_per_atom": 2.6, "centre_eV": null, "lower_mark_eV": null, "upper_mark_eV": -1.7}, "S 3p": {"electrons_per_atom": 4.8, "centre_eV": -2.07, "lower_mark_eV": -3.5, "upper_mark_eV": -0.8}}, "shares_within_0.3_eV_of_the_valence_band_top_percent": {"Np 5f": 69, "S 3p": 26, "Sr 4d": 2, "Zr 4d": 1, "the rest": 1}, "shares_within_0.3_eV_of_the_conduction_band_bottom_percent": {"Np 5f": 72, "Zr 4d": 11, "S 3p": 10, "Sr 4d": 2, "Np 6d": 1, "the rest": 3}, "shares_of_the_highest_filled_state_percent": {"Np 5f": 58, "S 3p": 38, "Sr 4d": 3, "Zr 4d": 1, "the rest": 1}, "shares_of_the_lowest_empty_state_percent": {"Np 5f": 71, "Zr 4d": 15, "S 3p": 7, "Sr 4d": 3, "Np 6d": 1, "the rest": 3}}, "ground_state": {"method": "r²SCAN+rVV10", "program": "our DFT code", "energy_above_hull_meV_per_atom": 24, "magnetic_order": "antiferromagnetic"}, "notes_on_the_results": {"notes": ["Part of Np 6d lies far down, among the s bands, which pull its lower mark down to −11.9 eV, and can pull its centre too, which comes out at −4.39 eV, so neither is given as a value.", "Part of Zr 4d lies far down, among the s bands, which pull its lower mark down to −9.9 eV, and can pull its centre too, which comes out at −3.41 eV, so neither is given as a value.", "Energies are from the valence-band top, and states are counted down to −12 eV, or −17 for Np 6d, Zr 4d and S 3p. A shell may have gaps between its marks, so its centre is a mean and needn't be a level. Weight in a distant band can pull a mark far out, and the centre too.", "The remaining notes are on the crystal's structure and ground state.", "The ground state's band edges weren't searched for again with spin–orbit coupling, so its gap with that may be too wide."]}, "run_times": {"this_property": ["Our DFT code, r²SCAN+rVV10 single point with density of states, 2 runs (40 atoms, 36 k-points, 200-point k-mesh for the density of states, spin-polarised): 7.0 to 7.4 min each on 16 vCPUs (Intel Xeon).", "Of these, the runs added for the analysis of the shells (methods run: r²SCAN+rVV10) used 2.0 vCPU-hours.", "Of these, the runs added for the analysis of the band edges (methods run: r²SCAN+rVV10) used 1.9 vCPU-hours.", "A calculation may also rest on runs that weren't added for it."]}}